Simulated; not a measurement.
{"formula": "K3Dy2YTe6", "space_group": "C2/m", "property": "relaxed structure and formation energy", "method": {"name": "r²SCAN+rVV10", "program": "our DFT code"}, "notes": ["A learned potential took the relaxation's first steps, and DFT finished it. No distortion of lower symmetry was looked for, except any that an order of spins or orbitals brings, so the crystal may be unstable against one.", "The values with spin–orbit coupling rest on a further run, with no atom moved. All the others leave it out. In our tests on six compounds, our DFT code and VASP differed by 0.01 eV per atom on average in the coupling's effect on the formation energy.", "The hull is built from a list of measured and predicted phases of these elements, in the same method. Most of those were relaxed by a learned potential and then loosely by DFT, which in a few left the potential's cell as it was.", "A label such as K1 counts that element's sites, in the structure's order.", "The formation energy is relative to bcc K, hcp Dy (taken without spin, though weak 5d moments would lower that metal by about 20 meV per atom in r²SCAN with 4f frozen), hcp Y (ferromagnetic in r²SCAN+rVV10, unlike the real metal; the moments lower that metal by about 40 meV per Y atom) and trigonal Te.", "Our list of phases has no other structure of this formula, so none was compared.", "Dy is calculated as trivalent, with its 4f electrons held in the core, so their moment and levels are left out. Its PAW file is pslibrary's, regenerated with an added f projector that was set by agreement with VASP.", "Holding 4f in the core leaves false steps in formation energy from one lanthanide to the next. The energy above the hull mostly cancels these steps. A frozen 4f shell overstates the lanthanides' contraction. In our r²SCAN tests against measured cells, insulators' volumes were typically 2% too large with Pr or Nd and 1 to 2% too small with Dy to Tm, against 0.5% too large with Y, La or Lu.", "The gap in r²SCAN+rVV10 is typically 20 to 30% too narrow, by our tests.", "With spin–orbit coupling a gap in r²SCAN+rVV10 is usually too narrow, so it needn't be nearer the real one than the gap without.", "Its values with spin–orbit coupling are our DFT code's without it, plus the changes that VASP finds in r²SCAN, since our DFT code can't add it with our PAW files that hold 4f electrons in the core."], "values": {"formation_energy_eV_per_atom": -1.659, "energy_above_hull_meV_per_atom": 0, "band_gap_eV": 1.56, "gap_is_direct": false, "least_direct_gap_eV": 2.21, "density_g_per_cm3": 5.16, "volume_Å3_per_atom": 34.81, "magnetic_order_without_4f_moments": "none", "formation_energy_with_spin_orbit_eV_per_atom": -1.646, "band_gap_with_spin_orbit_eV": 1.27, "least_direct_gap_with_spin_orbit_eV": 2.08, "dimensions_of_bonding": 3, "is_polar": false, "nearest_neighbours_Å": {"Dy–Te": 3.09, "Y–Te": 3.09, "K–Te": 3.47}, "neighbours": {"K1": "6 Te (2 at 3.47 and 4 at 3.48 Å) [KTe₆ octahedron, angles 80 to 100°]", "K2": "6 Te (2 at 3.47 and 4 at 3.48 Å) [KTe₆ octahedron, angles 80 to 100°]", "Dy": "6 Te at 3.09 Å [DyTe₆ octahedron]", "Y": "6 Te (2 at 3.09 and 4 at 3.10 Å) [YTe₆ octahedron]", "Te1": "2 Dy at 3.09 Å, 1 Y at 3.09 Å and 3 K (1 at 3.47 and 2 at 3.48 Å)", "Te2": "2 Dy at 3.09 Å, 1 Y at 3.10 Å and 3 K (1 at 3.47 and 2 at 3.48 Å)"}, "lowest_mixture_of_other_formulas": [{"formula": "KDyTe2", "space_group": "R-3m", "share_of_atoms": 0.667, "formation_energy_eV_per_atom": -1.656, "structure_is_by_analogy": true}, {"formula": "KYTe2", "space_group": "R-3m", "share_of_atoms": 0.333, "formation_energy_eV_per_atom": -1.666, "structure_is_from": "the Materials Project"}], "energy_above_that_mixture_meV_per_atom": 0}, "structure": {"cell": {"a": 7.717, "b": 13.366, "c": 8.498, "beta": 107.62}, "sites": [["K", "2a", 0, 0, 0], ["K", "4g", 0, 0.3335, 0], ["Dy", "4h", 0, 0.1667, 0.5], ["Y", "2d", 0, 0.5, 0.5], ["Te", "4i", 0.2365, 0, 0.7115], ["Te", "8j", 0.2375, 0.333, 0.7116]], "relaxed_in": "r²SCAN+rVV10", "before_relaxation": {"source": "a calculated one from the Alexandria database", "space_group": "C2/m", "cell": {"a": 7.787, "b": 13.489, "c": 8.643, "beta": 107.47}, "sites": [["K", "2a", 0, 0, 0], ["K", "4g", 0, 0.3333, 0], ["Dy", "4h", 0, 0.1666, 0.5], ["Y", "2d", 0, 0.5, 0.5], ["Te", "4i", 0.2359, 0, 0.7086], ["Te", "8j", 0.2364, 0.3332, 0.7086]]}}, "notes_on_the_results": {"notes": ["Through its 6 Te, Dy shares edges with 3 Dy and 3 Y. Through its 6 Te, Y shares edges with 6 Dy. That count leaves out K.", "No moments survive from a start with parallel spins.", "The band gap is indirect, from Γ to the zone-boundary point k = (0, 1, 0). The least direct gap lies at a point near k = (0, 0.84, 0). Here k is in the reciprocal axes of the conventional cell.", "In VASP's r²SCAN, the gap with spin–orbit coupling is 1.31 eV, against 1.61 eV without it. Its band edges weren't searched for again with spin–orbit coupling, so its gap with that may be too wide."], "on_the_method": {"known_error": "On compounds with a large volume per atom in our tests, it missed measured formation enthalpies by 0.06 eV per atom and volumes by 1.7% on average. Its competing phases and elements may have used any of our builds. Put on one zero, their energies agreed within 0.13 meV per atom in nine of ten, but about one magnetic run in fifty ended in another state."}}, "run_times": {"relaxation_and_ground_state": ["The learned potential PET-OMat, first guess at the structure, which DFT may not use (12 atoms): 16 s on 4 vCPUs (Intel Xeon).", "Our DFT code, r²SCAN+rVV10 single point (12 atoms, 3×3×3 k-mesh, spin-polarised): 35 s on 4 vCPUs (Intel Xeon).", "Our DFT code, r²SCAN+rVV10 single point (12 atoms, 100 k-points): 13 s on 16 vCPUs (Intel Xeon).", "Our DFT code, r²SCAN+rVV10 relaxation (12 atoms, 3×3×3 k-mesh, 6 steps): 11 s on 16 vCPUs (Intel Xeon).", "Our DFT code, r²SCAN+rVV10 single point with band energies, 3 runs (12 atoms, 3×3×3 k-mesh): from 7 s (bands at 52 k-points) to 12 s (bands at 31 k-points) on 16 vCPUs, summing to 30 s."]}}